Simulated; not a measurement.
{"series": "Selective deposition: each precursor, with no inhibitor, on two surfaces. The first is bare Ru(0001), and the second is amorphous Al₂O₃ with 7.2 F per nm²", "what_changes": "the precursor", "about": "These values are gathered from the members' own records, and the series may have further members that aren't given here. A pair of members is compared in the methods that have both. The methods disagree on it if two put it in opposite orders, each by more than any stated margin, and it's otherwise too close to tell if one is within that margin. Signs are counted likewise. A percentage is null where the mean size is within the margin. Agreement between methods doesn't show that they're right.", "quantities": [{"quantity": "log₁₀ of the precursor's uptake on the first surface over that on the second, at 250 °C", "methods_and_checks": ["Plane-wave PAW DFT, on periodic slabs. Learned potentials quenched any glass and proposed the poses and paths, and r²SCAN+rVV10 refined the lowest, so it gives the structures, bond lengths and charges. The other functionals' energies are single points on those structures, with hybrids only where the slab has a gap. A lower pose or path may exist, and only a few sorts of first reaction were searched. Rates are by transition-state theory, with the precursor at 10 Pa, and some vibrations only estimated. They can't exceed the collisions, so methods that reach that limit agree whatever their barriers. The precursor's uptake is how often an empty site gains it for at least a second. Where the bound molecule stays that long, every collision is assumed to count, less any that a calculated saddle before that state turns back. Otherwise it's the collisions times the chance of its likeliest reaction that leaves its central atom there. It has a range where a product can fall back or carry that atom off, or where the whole molecule, if it ignored its neighbours, would fill most sites but leaves within a second, as the further step that uses that state up takes a second or no time. Where r²SCAN+rVV10 has a by-product leave within that second, its calculated exit is the further step, and gives no range. A method that gives a member such a range has no value for it, so the tallies leave it out, and can overstate the agreement. An H that splits off on a metal is assumed not to return. rev-vdW-DF2 and optB88-vdW are close kin, so their agreement shows little. A star marks what is bound to the surface, and ·H a molecule or ligand that has taken up a hydrogen. This method's transition states missed our check against measurements: r²SCAN+rVV10 put 18 of 19, mostly of small molecules on silicon and metals, lower against the gas than experiments do, and was off by 0.38 eV on average (76% of their mean size, or 3.7 decades in a rate at 250 °C), and rev-vdW-DF2 by 0.30 eV (59%). A second check judged r²SCAN+rVV10's mean errors by pass marks that we fixed beforehand. Its measurements are mostly of small molecules, and its desorptions mostly of weakly bound ones, near 200 K. The 55 free-energy barriers to desorption from metals were 22% off, mostly too high, which passes, but is no better than guessing one value for all (rev-vdW-DF2 was 30% off, mostly too low, and misses). Without Au and Ag r²SCAN+rVV10's error is 32%, which would miss. The 31 on bare oxides and graphite were 18% off, which passes (rev-vdW-DF2 was 29% off, and misses). The 20 prefactors of desorption were 1.5 decades off, mostly too high, which only just passes, but is no better than guessing one value for all. The 16 free-energy barriers to a first reaction on metals were 26% off, mostly too low, which misses (rev-vdW-DF2 was 26% off, mostly too low, and misses). The 14 free-energy barriers to a layer's decomposition on metals were 51% off, mostly too high, which misses, and is no better than guessing one value for all (rev-vdW-DF2 was 50% off, and misses). The worst was four times too high, in a perfect layer that left its fragments no free site, and 3 more layers gave no value. The 10 chances that a precursor reacts at a collision were 4.2 decades off, too high in 8, which misses, and is no better than guessing one value for all (rev-vdW-DF2 was 4.0 decades off, too high in 8, and misses). About half of those references are our estimates from the dose that saturates a face, whereas the calculation is for its best site. The 12 chances that H₂ or CH₄ reacts at a collision with a metal were 1.6 decades off, too high in 12, which passes (rev-vdW-DF2 was 1.0 decades off, too high in 10, and passes). The 43 full layers' densities were 27% off, which misses. On metals the outcome was right for 42 of 43 molecules that react on heating, and 18 of 27 that leave whole, which misses. Another 5 of its slowest cases hadn't ended. No rate was checked for a precursor of Mo, Ru or Hf, on a native oxide, or for any precursor on a layer. Such calculations failed our test of whether they predict a measured selectivity. A kinetic rule, which we fixed beforehand, turned their energies into a call of growth on one surface, on the other, or with no selectivity. It was right for 22 of 50 published cases (44%), where always saying “no selectivity” is right for 25. Of the 25 selective cases it got 6 and had 3 backwards, and it called 9 of the other 25 selective. Where all the functionals agreed it was right for 19 of 38. On 24 further cases it got 11, as does that same guess. This tests the slabs, the energies and that rule together, and says nothing of any one energy's accuracy. The simpler comparisons of rates that are given here weren't tested themselves, and neither they nor the methods' agreement should be read as a forecast of whether or where a film grows. Each surface is one small, ideal patch, which is taken to stay as it is. A rate is that of the most reactive site that was found, however scarce, so a face with few such sites can seem as reactive as one with many. Steps, grain boundaries, dirt, later reactions, the precursor's decomposition in the gas and the growth of nuclei are left out, so a ratio of first steps' rates isn't a film's selectivity."], "members": [{"member": "Ru(EtCp)₂ [bis(ethylcyclopentadienyl)ruthenium]", "note": "By r²SCAN+rVV10, on Ru(0001) the precursor binds by 3.2 eV and stays, and is assumed to be taken up at every collision, which is an upper limit, as any barrier on its way in is left out. On Ru(0001) its bound state already has a bond far longer than in the gas, and so is partly reacted. On fluorinated Al₂O₃ the precursor is taken up by reacting (Ru(EtCp)₂ → Ru(EtCp)* + EtCp*), at under 10^-10 s⁻¹. On fluorinated Al₂O₃ that reaction may have an easier way than the one that is given, so the rate may be too low. Its calculated uptake is at least tenfold faster on Ru(0001) by all 3 methods. Its binding on Ru(0001) has these doubts. The bound molecule comes within 2.3 Å of its periodic image, so its energy includes that contact. The bound molecule has a bond far longer than in the gas (Ru–C, by 114%), so it's only loosely called whole. Its binding, and the barriers that count from it, are those of a molecule that has already opened or partly come apart. Its reaction on fluorinated Al₂O₃ has these doubts. Its top has no imaginary vibration among the atoms that were moved, so it's very flat, or needs more of the face to move. Its saddle is very loose, or another motion's. On its path the molecule comes near its periodic image, so the values include that contact."}, {"member": "Ru(PhEt)(Et-chd) [(1-ethyl-1,4-cyclohexadiene)(ethylbenzene)ruthenium]", "note": "By r²SCAN+rVV10, on Ru(0001) the precursor binds by 3.4 eV and stays, and is assumed to be taken up at every collision, which is an upper limit, as any barrier on its way in is left out. On Ru(0001) its bound state already has a bond far longer than in the gas, and so is partly reacted. On fluorinated Al₂O₃ the precursor is taken up by reacting (Ru(PhEt)(Et-chd) → Ru(PhEt)* + Et-chd (one of its paths)), at about 10^-9 s⁻¹. On fluorinated Al₂O₃ part of that reaction's way has no calculated top, so the rate may be too high. On fluorinated Al₂O₃ that reaction may have an easier way than the one that is given, so the rate may be too low. Its calculated uptake is at least tenfold faster on Ru(0001) by all 3 methods. Its binding on Ru(0001) has these doubts. The bound molecule comes within 2.3 Å of its periodic image, so its energy includes that contact. The bound molecule has a bond far longer than in the gas (Ru–C, by 91%), so it's only loosely called whole. Its binding, and the barriers that count from it, are those of a molecule that has already opened or partly come apart. Its binding on fluorinated Al₂O₃ has these doubts. Its reaction on fluorinated Al₂O₃ has these doubts. Another proposed path, which might be lower, came to nothing in DFT. One of its bonds parts where no saddle was located, so its saddle is that of another stage. Its saddle is very loose, or another motion's. On its path the molecule comes near its periodic image, so the values include that contact.", "r²SCAN+rVV10": 13.0, "rev-vdW-DF2": 13.7, "optB88-vdW": 8.8}, {"member": "Ru(dmbd)(CO)₃ [tricarbonyl(2,3-dimethylbutadiene)ruthenium]", "note": "By r²SCAN+rVV10, on Ru(0001) the precursor binds by 4.1 eV and stays, and is assumed to be taken up at every collision, which is an upper limit, as any barrier on its way in is left out. On fluorinated Al₂O₃ the precursor is taken up by reacting (Ru(dmbd)(CO)₃ → Ru(dmbd)(CO)₂* + CO), at about 10^-4 s⁻¹. Its calculated uptake is at least tenfold faster on Ru(0001) by all 3 methods.", "r²SCAN+rVV10": 8.6, "rev-vdW-DF2": 10.3, "optB88-vdW": 7.1}, {"member": "Ru(tmm)(CO)₃ [tricarbonyl(trimethylenemethane)ruthenium]", "note": "By r²SCAN+rVV10, on Ru(0001) the precursor binds by 4.2 eV and stays, and is assumed to be taken up at every collision, which is an upper limit, as any barrier on its way in is left out. On Ru(0001) its bound state already has a bond far longer than in the gas, and so is partly reacted. On fluorinated Al₂O₃ the precursor is taken up by reacting (Ru(tmm)(CO)₃ → Ru(tmm)(CO)₂* + CO), at about 10^-6 s⁻¹. Its calculated uptake is at least tenfold faster on Ru(0001) by all 3 methods. Its binding on Ru(0001) has these doubts. The bound molecule has a bond far longer than in the gas (Ru–C, by 61%), so it's only loosely called whole. Its binding, and the barriers that count from it, are those of a molecule that has already opened or partly come apart.", "r²SCAN+rVV10": 10.4, "rev-vdW-DF2": 12.4, "optB88-vdW": 9.3}, {"member": "RuO₄ [ruthenium tetroxide]", "note": "By r²SCAN+rVV10, on Ru(0001) the precursor binds by 4.8 eV and stays, and is assumed to be taken up at every collision, which is an upper limit, as any barrier on its way in is left out. On fluorinated Al₂O₃ the precursor is taken up by reacting (F* + RuO₄ → RuO₄F*, bound by one of its O in the place of that F), at under 10^-10 s⁻¹, or at about 10^-1 s⁻¹ if that product, which can fall back, is used up at once. Its calculated uptake is at least tenfold faster on Ru(0001) by all 3 methods. Its binding on Ru(0001) has these doubts. The search for poses also met a reacted state (RuO₄ → RuO₂* + O* + O*) at about -6.7 eV in r²SCAN+rVV10, below the bound molecule and every product on the surface that is given. No path to it is given, so the molecule may be held more firmly than these values and rates suggest. One of its paths starts from a minimum at about -5.3 eV in r²SCAN+rVV10, which lies below the bound molecule but wasn't counted as whole. A molecule that settles there is held more firmly, and may face higher barriers, than is given."}]}, {"quantity": "the precursor's binding energy on the first clean surface less that on the second, in eV, which is negative where the first binds it more strongly", "methods_and_checks": ["Plane-wave PAW DFT, on periodic slabs. Learned potentials quenched any glass and proposed the poses and paths, and r²SCAN+rVV10 refined the lowest, so it gives the structures, bond lengths and charges. The other functionals' energies are single points on those structures, with hybrids only where the slab has a gap. A lower pose or path may exist, and only a few sorts of first reaction were searched. This method's transition states missed our check against measurements: r²SCAN+rVV10 put 18 of 19, mostly of small molecules on silicon and metals, lower against the gas than experiments do, and was off by 0.38 eV on average (76% of their mean size, or 3.7 decades in a rate at 250 °C), and rev-vdW-DF2 by 0.30 eV (59%). A second check judged r²SCAN+rVV10's mean errors by pass marks that we fixed beforehand. Its measurements are mostly of small molecules, and its desorptions mostly of weakly bound ones, near 200 K. The 55 free-energy barriers to desorption from metals were 22% off, mostly too high, which passes, but is no better than guessing one value for all (rev-vdW-DF2 was 30% off, mostly too low, and misses). Without Au and Ag r²SCAN+rVV10's error is 32%, which would miss. The 31 on bare oxides and graphite were 18% off, which passes (rev-vdW-DF2 was 29% off, and misses). The 20 prefactors of desorption were 1.5 decades off, mostly too high, which only just passes, but is no better than guessing one value for all. The 16 free-energy barriers to a first reaction on metals were 26% off, mostly too low, which misses (rev-vdW-DF2 was 26% off, mostly too low, and misses). The 14 free-energy barriers to a layer's decomposition on metals were 51% off, mostly too high, which misses, and is no better than guessing one value for all (rev-vdW-DF2 was 50% off, and misses). The worst was four times too high, in a perfect layer that left its fragments no free site, and 3 more layers gave no value. The 10 chances that a precursor reacts at a collision were 4.2 decades off, too high in 8, which misses, and is no better than guessing one value for all (rev-vdW-DF2 was 4.0 decades off, too high in 8, and misses). About half of those references are our estimates from the dose that saturates a face, whereas the calculation is for its best site. The 12 chances that H₂ or CH₄ reacts at a collision with a metal were 1.6 decades off, too high in 12, which passes (rev-vdW-DF2 was 1.0 decades off, too high in 10, and passes). The 43 full layers' densities were 27% off, which misses. On metals the outcome was right for 42 of 43 molecules that react on heating, and 18 of 27 that leave whole, which misses. Another 5 of its slowest cases hadn't ended. No rate was checked for a precursor of Mo, Ru or Hf, on a native oxide, or for any precursor on a layer. These are calculated steps on ideal slabs, and no forecast of whether or where a film grows, even where the methods agree. A rule that we built on such steps called 22 of 50 published cases of selective deposition rightly (44%), where always saying “no selectivity” gets 25."], "members": [{"member": "Ru(EtCp)₂ [bis(ethylcyclopentadienyl)ruthenium]", "note": "Its binding on Ru(0001) has these doubts. The bound molecule comes within 2.3 Å of its periodic image, so its energy includes that contact. The bound molecule has a bond far longer than in the gas (Ru–C, by 114%), so it's only loosely called whole. Its binding, and the barriers that count from it, are those of a molecule that has already opened or partly come apart.", "r²SCAN+rVV10": -1.89, "rev-vdW-DF2": -1.56, "optB88-vdW": -1.22}, {"member": "Ru(PhEt)(Et-chd) [(1-ethyl-1,4-cyclohexadiene)(ethylbenzene)ruthenium]", "note": "Its binding on Ru(0001) has these doubts. The bound molecule comes within 2.3 Å of its periodic image, so its energy includes that contact. The bound molecule has a bond far longer than in the gas (Ru–C, by 91%), so it's only loosely called whole. Its binding, and the barriers that count from it, are those of a molecule that has already opened or partly come apart. Its binding on fluorinated Al₂O₃ has these doubts. ", "r²SCAN+rVV10": -1.94, "rev-vdW-DF2": -1.52, "optB88-vdW": -1.14}, {"member": "Ru(dmbd)(CO)₃ [tricarbonyl(2,3-dimethylbutadiene)ruthenium]", "r²SCAN+rVV10": -2.91, "rev-vdW-DF2": -2.42, "optB88-vdW": -1.87}, {"member": "Ru(tmm)(CO)₃ [tricarbonyl(trimethylenemethane)ruthenium]", "note": "Its binding on Ru(0001) has these doubts. The bound molecule has a bond far longer than in the gas (Ru–C, by 61%), so it's only loosely called whole. Its binding, and the barriers that count from it, are those of a molecule that has already opened or partly come apart.", "r²SCAN+rVV10": -3.06, "rev-vdW-DF2": -2.57, "optB88-vdW": -1.98}, {"member": "RuO₄ [ruthenium tetroxide]", "note": "Its binding on Ru(0001) has these doubts. The search for poses also met a reacted state (RuO₄ → RuO₂* + O* + O*) at about -6.7 eV in r²SCAN+rVV10, below the bound molecule and every product on the surface that is given. No path to it is given, so the molecule may be held more firmly than these values and rates suggest. One of its paths starts from a minimum at about -5.3 eV in r²SCAN+rVV10, which lies below the bound molecule but wasn't counted as whole. A molecule that settles there is held more firmly, and may face higher barriers, than is given.", "r²SCAN+rVV10": -3.82, "rev-vdW-DF2": -3.33, "optB88-vdW": -3.25}]}]}